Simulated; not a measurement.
{"fragment": "CHC", "formula": "C2H", "face": "PtSi(011)", "about": "Part of a network of reactions for the thermal atomic layer deposition of PtSi on itself. The slab was cut from the crystal at rev-vdW-DF2's lattice (a = 5.657, b = 3.626, c = 5.967 Å), and is 8.2 Å thick, with its lowest 50% of atoms held and Si outermost. In rev-vdW-DF2 it had the lowest surface energy of 37 endings of 9 low-index faces that aren't polar, each in its smallest cell, at chemical potentials midway between those of the film's equilibria with its two neighbouring solids. In rev-vdW-DF2's tests of this slab with Cl, CO and an adatom, a finer k-mesh than the energies' moved an energy of adsorption by up to 0.02 eV (1.4%), and more held layers by 0.11 eV (9.7%), where the percentages are of those energies' mean size.", "method": "Plane-wave PAW DFT. rev-vdW-DF2 made the structures and vibrations, from starts that learned potentials proposed, and r²SCAN+rVV10, optB88-vdW and RPBE are single points on those structures. optB88-vdW is close kin to rev-vdW-DF2, so their agreement shows little, and RPBE has no dispersion, so it binds large fragments too weakly. A star marks what is adsorbed. Each fragment is alone in its cell on a clean face, where a film that grows is crowded and rough. Energies are electronic, with no zero-point energy unless they say so. The slab is Pt48Si48, with its lowest 48 atoms held, in a cell of 1.58 nm² by 25 Å, with a dipole correction. Its k-mesh is 2×2 shifted for structures and 2×2 shifted for energies, which are extrapolated from a Gaussian smearing of 0.2 eV. Each energy had a search for lower electronic states. rev-vdW-DF2's also tested for a magnet, and the other methods have spin only where it found one. Free molecules and solids were relaxed in rev-vdW-DF2 too, in cells and meshes of their own, and each method has one cutoff for them and the slab. Atoms count as bonded within 1.22 times the sum of their covalent radii plus 0.1 Å, and hollows of different stacking aren't told apart. Wavenumbers are with the slab held still, so by the reduced mass the stretch of a bond to one of its atoms is too low, by up to about half where that atom is much the lighter.", "search": "The learned potential PET-MAD relaxed 40 starts, which were made by docking it at random sites. It then tried 16 changes to the lowest. Another learned potential relaxed 96 more starts. DFT relaxed 4 of the proposed structures.", "known_errors": ["Against 9 binding energies of H, O and small molecules on Ru, Rh and Ir, derived from measurements, the mean absolute error was 0.33 eV (29% of the mean size) in rev-vdW-DF2, 0.49 (43%) in r²SCAN+rVV10, 0.33 (29%) in optB88-vdW and 0.29 (25%) in RPBE. In rev-vdW-DF2, all of them were too strong. RPBE's error is mostly that of NH₃ and two alkanes, which it binds too weakly or not at all. In rev-vdW-DF2, 7 differences between them of over 0.2 eV (0.61 on average) were 25% off, and 100% had the right sign. So rev-vdW-DF2 missed our pass mark (0.2 eV and 25%, with differences under 50% off and 85% right in sign). Trends between faces are barely tested. No measured case had a halogen, a precursor or a large ligand, or was on Mo or a compound.", "A random 75 early fragments were searched again, about three times as hard and from another seed. In rev-vdW-DF2 that found a state over 0.1 eV lower (3% of a mean formation energy) in 6 of them, by at most 0.8 eV. The larger ones among them had had about 50 to 65 starts on PET-MAD, where later ones have 112."], "formation_energy_eV": {"reaction": "2 CH4(g) → CHC* + 3.5 H2(g)", "rev-vdW-DF2": 3.52, "r²SCAN+rVV10": 3.74, "optB88-vdW": 3.41, "RPBE": 3.81, "range": "0.40 eV, 11% of their mean size (0.33 eV without RPBE)", "signs": "agree"}, "in_rev-vdW-DF2": {"bonded": "C to 1 Si", "bonds_to_the_slab_Å": {"C1–Si(s)": [1.81]}, "own_bonds_Å": {"C1–C2": 1.22, "C2–H3": 1.07}, "bader_charge_e": -0.77, "bader_charges_e": {"C1": -0.66, "C2": -0.28, "H3": 0.16}, "work_function_eV": {"clean": 5.07, "with_it": 4.83}, "largest_move_of_a_slab_atom_Å": 0.06, "poses_and_their_eV_above_it_on_the_structures_mesh": [["C to 1 Si", 0.0], ["C to 1 Pt and 1 Si (×2)", 0.57], ["C to 2 Pt and 1 Si; C to 1 Si", 0.67]], "structure_Å": "C1 0.00 0.00 1.69; C2 0.23 -0.18 2.88; H3 0.42 -0.34 3.92; Si(s) -0.34 0.25 -0.06"}, "run_times": ["a search for a fragment's poses with the learned potential PET-MAD (99 atoms): 182 s on 16 vCPUs (AMD EPYC).", "relaxations with a learned potential, and not DFT (99 atoms): 9 s on one shared H100.", "rev-vdW-DF2 relaxation of a slab, 5 runs (96 to 99 atoms): 43 to 461 s each on 16 vCPUs (AMD EPYC, Intel Xeon).", "rev-vdW-DF2 single point on a slab, with a search for lower electronic states, 3 runs (96 to 99 atoms): 25 to 1,165 s each on 16 vCPUs (AMD EPYC, Intel Xeon).", "r²SCAN+rVV10 single point on a slab, with a search for lower electronic states, 2 runs (96 to 99 atoms): 137 to 329 s each on 16 vCPUs (AMD EPYC, Intel Xeon).", "optB88-vdW single point on a slab, with a search for lower electronic states, 2 runs (96 to 99 atoms): 42 to 280 s each on 16 vCPUs (AMD EPYC, Intel Xeon).", "RPBE single point on a slab, with a search for lower electronic states, 2 runs (96 to 99 atoms): 25 to 63 s each on 16 vCPUs (AMD EPYC, Intel Xeon).", "rev-vdW-DF2 force constants of an adsorbate by finite differences in the DFT code (99 atoms): 368 s on 16 vCPUs (AMD EPYC)."]}